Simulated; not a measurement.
{"formula": "InSb3S6", "space_group": "P2_1/m", "property": "electronic permittivity and Born charges", "method": {"name": "HSE06 perturbation theory, with the ions held, on the structure from r²SCAN+rVV10", "program": "dft", "known_error": "In our tests of HSE06 on 19 crystals without moments, the electronic permittivity was typically 2% from the measured one, and at worst 35% too low."}, "notes": ["The indices and the reflectance, at normal incidence, hold well below the gap and above the vibrations, and the polarisability is by Clausius and Mossotti's relation. A single permittivity is a mean over directions, and the single index and the reflectance follow from the mean electronic permittivity. The principal indices are listed lowest first, and the birefringence is their spread.", "Tensors have x along a and y in the plane of a and b, and a Born tensor is that of the atom at its site's listed position, with a row for each direction of the field. An element's sites are numbered in the structure's order.", "The structure's stability wasn't tested in HSE06.", "The values leave out spin–orbit coupling.", "The remaining notes are on the crystal's structure and ground state.", "The gap in r²SCAN+rVV10 is typically 20 to 30% too narrow, by our tests."], "caution": "Some of these results are doubtful; see the notes after them.", "structure": {"cell": {"a": 12.281, "b": 3.746, "c": 12.401, "beta": 104.09}, "sites": [["In", "2e", 0.055, 0.25, 0.2737], ["Sb", "2e", 0.2428, 0.25, 0.5917], ["Sb", "2e", 0.5589, 0.25, 0.1437], ["Sb", "2e", 0.8386, 0.25, 0.9449], ["S", "2e", 0.0228, 0.25, 0.8869], ["S", "2e", 0.2344, 0.25, 0.1989], ["S", "2e", 0.2786, 0.25, 0.8033], ["S", "2e", 0.5981, 0.25, 0.9575], ["S", "2e", 0.6254, 0.25, 0.4225], ["S", "2e", 0.9477, 0.25, 0.5994]], "relaxed_in": "r²SCAN+rVV10", "starting_structure": "a calculated one from the Alexandria database"}, "values": {"electronic_permittivity": 7.21, "refractive_index": 2.69, "principal_refractive_indices": [2.37, 2.724, 2.934], "birefringence": 0.564, "reflectance_below_the_gap": 0.209, "electronic_polarisability_Å3_per_formula_unit": 44.5, "electronic_permittivity_tensor": [[6.18, 0, 0.84], [0, 8.61, 0], [0.84, 0, 6.86]], "born_charges_e": [{"site": "In", "mean": 3.28, "tensor": [[1.36, 0, -0.48], [0, 4.26, 0], [-1.01, 0, 4.22]]}, {"site": "Sb1", "mean": 3.05, "tensor": [[1.67, 0, 1.31], [0, 3.58, 0], [1.15, 0, 3.91]]}, {"site": "Sb2", "mean": 3.96, "tensor": [[2.75, 0, 1.53], [0, 5.85, 0], [1.83, 0, 3.28]]}, {"site": "Sb3", "mean": 4.01, "tensor": [[4.91, 0, -0.02], [0, 5.08, 0], [0.35, 0, 2.05]]}, {"site": "S1", "mean": -2.7, "tensor": [[-2.41, 0, -0.06], [0, -3.23, 0], [-0.27, 0, -2.44]]}, {"site": "S2", "mean": -2.19, "tensor": [[-1.23, 0, 0.08], [0, -3.66, 0], [0.31, 0, -1.69]]}, {"site": "S3", "mean": -2.75, "tensor": [[-1.83, 0, -1.13], [0, -3.42, 0], [-1.34, 0, -3.0]]}, {"site": "S4", "mean": -2.69, "tensor": [[-3.15, 0, -0.71], [0, -2.71, 0], [-0.38, 0, -2.23]]}, {"site": "S5", "mean": -1.66, "tensor": [[-0.84, 0, -0.33], [0, -3.01, 0], [-0.38, 0, -1.13]]}, {"site": "S6", "mean": -2.32, "tensor": [[-1.24, 0, -0.17], [0, -2.74, 0], [-0.26, 0, -2.98]]}]}, "ground_state": {"method": "r²SCAN+rVV10", "program": "dft", "energy_above_hull_meV_per_atom": 104, "magnetic_order": "none"}, "notes_on_the_results": {"notes": ["Those differ slightly, which adds to the error of any difference between the runs, and can by itself fail a check.", "The field's k-mesh was a little too coarse. So HSE06's response is corrected by two thirds of the change that r²SCAN shows from that mesh to a converged one, since HSE06's electronic permittivity changed by about that share in our tests. Uncorrected, the mean electronic permittivity is 7.06.", "Where the gap without exact exchange is narrow or closed, as it is here, HSE06's electronic permittivity can be far off."]}, "run_times": {"this_property": ["HSE06 single point (20 atoms, 18 k-points): 29 s on 16 vCPUs (AMD EPYC).", "HSE06 DFPT permittivity and Born charges with their ground state (20 atoms, 18 k-points): 29 min on 32 vCPUs (AMD EPYC).", "r²SCAN DFPT permittivity and Born charges with their ground state (20 atoms, 18 k-points): 2.2 min on 16 vCPUs (AMD EPYC).", "r²SCAN DFPT permittivity and Born charges with their ground state (20 atoms, 42 k-points, further k-points of its own for the field's response): 1.9 min on 16 vCPUs (AMD EPYC).", "Together these used 17 vCPU-hours."]}}